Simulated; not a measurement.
{"material": "amorphous Si₀.₈Zr₀.₂O₂ on Si", "family": "amorphous insulators on silicon, germanium and other cubic channels", "design": {"channel": "Si", "host": "Si", "guest": "Zr", "share": 0.2, "nitrogen": 0}, "what": "one periodic stack of amorphous Si₀.₈Zr₀.₂O₂ and Si(001), with two interfaces", "formula": "Zr8O96Si120", "method": "A stack is periodic, with two abrupt interfaces on Si(001), and has no native oxide, interlayer, hydrogen or fixed charge. The insulator has just enough extra anions to take the electrons of the faces' cut bonds. The insulator was melted and quenched between the faces by the learned potential PET-MAD, with every mass set to 25 u, under restraints that keep the channel whole, its back bonds free of anions, the anions apart and the film unpolarised. Then r²SCAN relaxed it for up to about eight steps at one k-point, with the channel's inner planes held, and lined up the two sides by the potentials at their atoms. The insulator's edges are medians over 6 cells of the glass alone, which PET-MAD quenched and r²SCAN relaxed. They are from PBE0 with 1/ε∞ of exact exchange, in one snapshot of PET-MAD's zero-point and 300 K vibrations. The channel's edges are HSE06's at r²SCAN's lattice, with the valence edge raised as spin–orbit coupling raises r²SCAN's. The code is our DFT code, but for the channel's lattice and spin–orbit shift and the glass's ε∞, which are VASP's.", "check_against_measurements": {"summary": "This method failed its check, against internal photoemission from one group on 12 channels and photoemission from seven groups on silicon. Between channels, a change in the insulator's conduction edge over the channel's valence edge was 0.68 eV off (root mean square), where 0.5 was allowed and predicting no change gives 0.70. A change of insulator was 0.69 eV off for electrons, against 0.64, and 0.87 for holes, against 0.92. Without silica, both were about twice as far off as predicting no change. Against internal photoemission, the conduction edges of insulators other than silica lay 0.5 eV too low on silicon, on average, and 0.5 eV too high on germanium. Barriers for holes were 0.7 eV too high on average, and Al₂O₃'s and HfO₂'s on silicon 0.9 to 2.3 eV too high. Nine of the alloy channels weren't compared, SiGe among them. The channel's gap, which the barrier for electrons subtracts, is unchecked, as are the density, the permittivity and the bonds.", "properties": {}}, "caveats": ["The potential feels no long-range field, and it sets where the ions near the interface end up, and so the interface's dipole. Melting eight pairs again in r²SCAN moved their mean barriers by up to 0.7 eV, and the standard errors leave that out.", "A stack has a gap if r²SCAN gives it over 0.3 eV at its one k-point. The others are averaged in, and the mean is unsound if they are the majority.", "By our own rule, a cell is partly crystallised if its cations' strongest Bragg peak is over half a perfect crystal's. Glassy ones have 0.15 to 0.4 of it, and some lie between.", "The hybrid's gaps of these glasses can miss those of real films by about 2 eV either way. Silica's is 9.9 eV against a measured 8.9 (Afanas'ev and Stesmans, 2000)."], "against_photoemission": "This very pair wasn't compared. In the check's SiO₂ on Si, the insulator's conduction edge over the channel's valence edge is 0.11 eV below the median of 3 series of measurements (whose values span 0.2 eV), and the barrier for holes is 1.13 eV above the median of 5 series of measurements (whose values span 0.5 eV). This design may miss by another amount.", "this_stack": {"electron_barrier_ev": 1.722, "hole_barrier_ev": 6.142, "r2scan_gap_at_one_k_point_ev": 0.51}, "mean_of_all_stacks": {"electron_barrier_ev": 2.382, "hole_barrier_ev": 5.482, "percent_with_a_gap": 80.0}, "partly_crystallised": false, "strongest_bragg_peak_of_the_cations": 0.199, "mean_atom_of_the_channel_faces": {"bonds_to_insulator_anions": 2.062, "bonds_to_insulator_cations": 0.0, "bonds_along_the_face": 0.0, "share_with_under_four_bonds": 0.0}, "largest_force_left_ev_angstrom": 0.115, "quench_ps": 13.8, "structure_from_learned_potential": {"lattice_angstrom": [[10.88, 0.0, 0.0], [0.0, 10.88, 0.0], [0.0, 0.0, 31.925]], "sites_fractional": [["Si", 0.0401, 0.0204, 0.4255], ["Si", 0.2325, 0.2423, 0.428], ["Si", 0.022, 0.5321, 0.4311], ["Si", 0.2467, 0.7238, 0.429], ["Si", 0.5283, 0.018, 0.4205], ["Si", 0.734, 0.2288, 0.4222], ["Si", 0.5396, 0.4979, 0.424], ["Si", 0.7129, 0.7347, 0.4245], ["Si", 0.1195, 0.3808, 0.3863], ["Si", 0.3756, 0.1318, 0.3854], ["Si", 0.1421, 0.872, 0.3852], ["Si", 0.3809, 0.6097, 0.3864], ["Si", 0.6395, 0.3708, 0.3773], ["Si", 0.8851, 0.1197, 0.3855], ["Si", 0.6223, 0.8726, 0.3774], ["Si", 0.8774, 0.6353, 0.3881], ["Si", 0.9998, 0.2526, 0.3421], ["Si", 0.2559, 0.0028, 0.3415], ["Si", 0.0035, 0.7551, 0.3429], ["Si", 0.2494, 0.4974, 0.342], ["Si", 0.4995, 0.2507, 0.3401], ["Si", 0.7557, 0.0009, 0.3405], ["Si", 0.4929, 0.743, 0.3403], ["Si", 0.7613, 0.5082, 0.3406], ["Si", 0.125, 0.125, 0.2982], ["Si", 0.375, 0.375, 0.2982], ["Si", 0.125, 0.625, 0.2982], ["Si", 0.375, 0.875, 0.2982], ["Si", 0.625, 0.125, 0.2982], ["Si", 0.875, 0.375, 0.2982], ["Si", 0.625, 0.625, 0.2982], ["Si", 0.875, 0.875, 0.2982], ["Si", 0.0, 0.0, 0.2556], ["Si", 0.25, 0.25, 0.2556], ["Si", 0.0, 0.5, 0.2556], ["Si", 0.25, 0.75, 0.2556], ["Si", 0.5, 0.0, 0.2556], ["Si", 0.75, 0.25, 0.2556], ["Si", 0.5, 0.5, 0.2556], ["Si", 0.75, 0.75, 0.2556], ["Si", 0.125, 0.375, 0.213], ["Si", 0.375, 0.125, 0.213], ["Si", 0.125, 0.875, 0.213], ["Si", 0.375, 0.625, 0.213], ["Si", 0.625, 0.375, 0.213], ["Si", 0.875, 0.125, 0.213], ["Si", 0.625, 0.875, 0.213], ["Si", 0.875, 0.625, 0.213], ["Si", 0.0, 0.25, 0.1704], ["Si", 0.25, 0.0, 0.1704], ["Si", 0.0, 0.75, 0.1704], ["Si", 0.25, 0.5, 0.1704], ["Si", 0.5, 0.25, 0.1704], ["Si", 0.75, 0.0, 0.1704], ["Si", 0.5, 0.75, 0.1704], ["Si", 0.75, 0.5, 0.1704], ["Si", 0.125, 0.125, 0.1278], ["Si", 0.375, 0.375, 0.1278], ["Si", 0.125, 0.625, 0.1278], ["Si", 0.375, 0.875, 0.1278], ["Si", 0.625, 0.125, 0.1278], ["Si", 0.875, 0.375, 0.1278], ["Si", 0.625, 0.625, 0.1278], ["Si", 0.875, 0.875, 0.1278], ["Si", 0.9925, 0.003, 0.0827], ["Si", 0.2486, 0.2509, 0.0857], ["Si", 0.9978, 0.4994, 0.086], ["Si", 0.246, 0.7555, 0.0872], ["Si", 0.4996, 0.0069, 0.0828], ["Si", 0.7489, 0.25, 0.0821], ["Si", 0.502, 0.4968, 0.0872], ["Si", 0.7472, 0.7607, 0.0854], ["Si", 0.1163, 0.3679, 0.0437], ["Si", 0.3773, 0.1405, 0.0399], ["Si", 0.1228, 0.8726, 0.0424], ["Si", 0.3725, 0.6248, 0.0499], ["Si", 0.6184, 0.3784, 0.0399], ["Si", 0.8658, 0.1232, 0.0365], ["Si", 0.6268, 0.8861, 0.0392], ["Si", 0.8835, 0.6392, 0.0462], ["Si", 0.0198, 0.2293, 0.9948], ["Si", 0.2275, 0.0264, 0.0055], ["Si", 0.0422, 0.7092, 0.9991], ["Si", 0.249, 0.4981, 0.0094], ["Si", 0.4604, 0.298, 0.9926], ["Si", 0.7529, 0.9739, 0.9818], ["Si", 0.5063, 0.7309, 0.0065], ["Si", 0.7254, 0.5454, 0.011], ["Si", 0.8715, 0.2967, 0.6875], ["Zr", 0.7492, 0.9999, 0.6673], ["Si", 0.1334, 0.9612, 0.7785], ["O", 0.9983, 0.2857, 0.9471], ["Si", 0.0547, 0.9258, 0.5153], ["O", 0.3113, 0.7185, 0.5577], ["O", 0.3346, 0.4302, 0.8587], ["O", 0.6004, 0.5601, 0.8272], ["O", 0.1006, 0.8525, 0.606], ["O", 0.5158, 0.2495, 0.9464], ["O", 0.926, 0.2529, 0.8666], ["O", 0.6572, 0.965, 0.5267], ["O", 0.4648, 0.0543, 0.8311], ["Si", 0.2246, 0.9259, 0.693], ["Si", 0.5551, 0.3234, 0.5642], ["Si", 0.369, 0.6986, 0.921], ["Si", 0.3476, 0.3528, 0.8158], ["O", 0.1512, 0.5089, 0.5365], ["O", 0.1092, 0.7931, 0.5181], ["O", 0.2917, 0.2148, 0.8226], ["Zr", 0.0004, 0.2636, 0.5901], ["O", 0.4926, 0.3493, 0.8042], ["Si", 0.6168, 0.432, 0.8021], ["O", 0.1174, 0.4101, 0.89], ["Si", 0.7209, 0.8414, 0.9025], ["O", 0.6865, 0.1934, 0.8797], ["O", 0.0875, 0.9693, 0.6784], ["O", 0.503, 0.9456, 0.4641], ["Si", 0.6119, 0.2373, 0.6568], ["O", 0.5062, 0.8089, 0.6559], ["O", 0.0887, 0.9459, 0.911], ["O", 0.1371, 0.6208, 0.6341], ["O", 0.9022, 0.9691, 0.9678], ["O", 0.5374, 0.406, 0.4652], ["Si", 0.7895, 0.2376, 0.845], ["Si", 0.1578, 0.6591, 0.6811], ["Zr", 0.4604, 0.974, 0.6284], ["O", 0.9978, 0.9619, 0.4696], ["O", 0.7137, 0.8111, 0.4685], ["O", 0.5158, 0.7638, 0.5166], ["O", 0.7458, 0.3127, 0.9461], ["O", 0.3479, 0.052, 0.5843], ["Si", 0.2264, 0.508, 0.8819], ["O", 0.4733, 0.6593, 0.8879], ["O", 0.6102, 0.9224, 0.8819], ["O", 0.0337, 0.7042, 0.7085], ["O", 0.079, 0.5746, 0.7751], ["O", 0.9095, 0.2268, 0.7311], ["Si", 0.9862, 0.3482, 0.9013], ["O", 0.7093, 0.7048, 0.8828], ["O", 0.8746, 0.7278, 0.7707], ["O", 0.3808, 0.5563, 0.5022], ["O", 0.0016, 0.7555, 0.9517], ["Si", 0.8843, 0.1113, 0.7626], ["Zr", 0.2993, 0.4062, 0.5231], ["O", 0.9347, 0.936, 0.5455], ["O", 0.3155, 0.7667, 0.4715], ["O", 0.6835, 0.0814, 0.9548], ["O", 0.727, 0.8249, 0.6881], ["O", 0.9623, 0.6269, 0.554], ["O", 0.7077, 0.8499, 0.9528], ["O", 0.2927, 0.06, 0.8895], ["O", 0.6574, 0.9205, 0.8036], ["O", 0.104, 0.0905, 0.6066], ["Zr", 0.1307, 0.6961, 0.573], ["O", 0.292, 0.8145, 0.8979], ["O", 0.1344, 0.1319, 0.4375], ["O", 0.5576, 0.1019, 0.6685], ["O", 0.1281, 0.1265, 0.9873], ["O", 0.8533, 0.173, 0.5747], ["Zr", 0.2759, 0.7589, 0.8234], ["Zr", 0.7315, 0.8343, 0.7575], ["O", 0.2184, 0.5466, 0.7089], ["O", 0.4203, 0.3774, 0.5697], ["O", 0.3096, 0.6511, 0.7765], ["Si", 0.0472, 0.9664, 0.6295], ["O", 0.2822, 0.5768, 0.9235], ["O", 0.191, 0.6238, 0.8526], ["O", 0.6406, 0.4864, 0.9046], ["O", 0.6586, 0.9703, 0.6142], ["O", 0.6555, 0.4158, 0.5403], ["O", 0.3501, 0.4022, 0.9845], ["Si", 0.2362, 0.9473, 0.9165], ["O", 0.9714, 0.4965, 0.4776], ["O", 0.0145, 0.0461, 0.7757], ["O", 0.2241, 0.9754, 0.8198], ["O", 0.5746, 0.3559, 0.6838], ["O", 0.444, 0.8229, 0.8269], ["O", 0.6106, 0.6297, 0.9945], ["O", 0.6261, 0.5943, 0.6799], ["Si", 0.0152, 0.7002, 0.7587], ["O", 0.23, 0.9735, 0.7412], ["O", 0.8641, 0.8797, 0.8925], ["Si", 0.6345, 0.3374, 0.4963], ["O", 0.2838, 0.9601, 0.9633], ["O", 0.6009, 0.2595, 0.6075], ["Si", 0.2208, 0.5417, 0.7595], ["O", 0.6272, 0.6149, 0.4354], ["Si", 0.5952, 0.7395, 0.6882], ["O", 0.4262, 0.751, 0.963], ["Si", 0.9994, 0.5085, 0.5279], ["O", 0.2662, 0.4117, 0.7781], ["Si", 0.5968, 0.8698, 0.4945], ["Si", 0.2146, 0.1022, 0.5685], ["O", 0.7589, 0.2036, 0.669], ["Si", 0.7666, 0.4504, 0.9286], ["O", 0.1448, 0.5999, 0.9906], ["Si", 0.6531, 0.206, 0.9304], ["O", 0.8132, 0.1444, 0.8053], ["O", 0.8857, 0.4584, 0.8988], ["O", 0.7335, 0.3592, 0.8218], ["O", 0.7524, 0.2926, 0.4692], ["O", 0.1881, 0.2497, 0.5618], ["Si", 0.6048, 0.6027, 0.8757], ["O", 0.8967, 0.9835, 0.6313], ["O", 0.2766, 0.3063, 0.4712], ["O", 0.3281, 0.9983, 0.6679], ["O", 0.6297, 0.1243, 0.4313], ["O", 0.9718, 0.304, 0.6515], ["O", 0.5763, 0.7542, 0.7385], ["Zr", 0.7875, 0.0083, 0.5661], ["Si", 0.5448, 0.9282, 0.8363], ["Si", 0.659, 0.4664, 0.7039], ["O", 0.1578, 0.0295, 0.5291], ["O", 0.8044, 0.5313, 0.9678], ["O", 0.1349, 0.6276, 0.439], ["Si", 0.3785, 0.7022, 0.5132], ["O", 0.9514, 0.3846, 0.5498], ["O", 0.2459, 0.7806, 0.6877], ["O", 0.6402, 0.471, 0.7537], ["O", 0.1, 0.8128, 0.7841], ["O", 0.802, 0.4265, 0.6952], ["Si", 0.9639, 0.8868, 0.9308], ["O", 0.8041, 0.0088, 0.735], ["O", 0.559, 0.2291, 0.5229], ["Si", 0.3222, 0.0814, 0.8407]]}, "structure_after_r2scan": {"lattice_angstrom": [[10.88, 0.0, 0.0], [0.0, 10.88, 0.0], [0.0, 0.0, 31.925]], "sites_fractional": [["Si", 0.0381, 0.0196, 0.4248], ["Si", 0.2293, 0.2385, 0.4269], ["Si", 0.0221, 0.5297, 0.4296], ["Si", 0.2439, 0.7213, 0.4283], ["Si", 0.527, 0.0174, 0.4199], ["Si", 0.7314, 0.2266, 0.4217], ["Si", 0.5378, 0.4973, 0.4227], ["Si", 0.711, 0.7328, 0.4242], ["Si", 0.1189, 0.3788, 0.3858], ["Si", 0.3746, 0.1305, 0.3855], ["Si", 0.1406, 0.8711, 0.3853], ["Si", 0.3795, 0.6092, 0.3863], ["Si", 0.6381, 0.3693, 0.3769], ["Si", 0.8842, 0.1195, 0.3854], ["Si", 0.6218, 0.8719, 0.3775], ["Si", 0.8768, 0.6349, 0.3883], ["Si", 0.9991, 0.2515, 0.3415], ["Si", 0.2549, 0.0017, 0.3413], ["Si", 0.0028, 0.7541, 0.3426], ["Si", 0.2487, 0.4968, 0.3416], ["Si", 0.4984, 0.2492, 0.3398], ["Si", 0.7549, 0.0005, 0.3403], ["Si", 0.4925, 0.7423, 0.3402], ["Si", 0.7604, 0.5075, 0.3405], ["Si", 0.125, 0.125, 0.2982], ["Si", 0.375, 0.375, 0.2982], ["Si", 0.125, 0.625, 0.2982], ["Si", 0.375, 0.875, 0.2982], ["Si", 0.625, 0.125, 0.2982], ["Si", 0.875, 0.375, 0.2982], ["Si", 0.625, 0.625, 0.2982], ["Si", 0.875, 0.875, 0.2982], ["Si", 0.0, 0.0, 0.2556], ["Si", 0.25, 0.25, 0.2556], ["Si", 0.0, 0.5, 0.2556], ["Si", 0.25, 0.75, 0.2556], ["Si", 0.5, 0.0, 0.2556], ["Si", 0.75, 0.25, 0.2556], ["Si", 0.5, 0.5, 0.2556], ["Si", 0.75, 0.75, 0.2556], ["Si", 0.125, 0.375, 0.213], ["Si", 0.375, 0.125, 0.213], ["Si", 0.125, 0.875, 0.213], ["Si", 0.375, 0.625, 0.213], ["Si", 0.625, 0.375, 0.213], ["Si", 0.875, 0.125, 0.213], ["Si", 0.625, 0.875, 0.213], ["Si", 0.875, 0.625, 0.213], ["Si", 0.0, 0.25, 0.1704], ["Si", 0.25, 0.0, 0.1704], ["Si", 0.0, 0.75, 0.1704], ["Si", 0.25, 0.5, 0.1704], ["Si", 0.5, 0.25, 0.1704], ["Si", 0.75, 0.0, 0.1704], ["Si", 0.5, 0.75, 0.1704], ["Si", 0.75, 0.5, 0.1704], ["Si", 0.125, 0.125, 0.1278], ["Si", 0.375, 0.375, 0.1278], ["Si", 0.125, 0.625, 0.1278], ["Si", 0.375, 0.875, 0.1278], ["Si", 0.625, 0.125, 0.1278], ["Si", 0.875, 0.375, 0.1278], ["Si", 0.625, 0.625, 0.1278], ["Si", 0.875, 0.875, 0.1278], ["Si", 0.9914, 0.0027, 0.0827], ["Si", 0.2481, 0.2498, 0.0855], ["Si", 0.998, 0.4981, 0.0862], ["Si", 0.2459, 0.7549, 0.0873], ["Si", 0.4998, 0.0053, 0.0827], ["Si", 0.7495, 0.2478, 0.0821], ["Si", 0.5026, 0.4956, 0.0873], ["Si", 0.7462, 0.7601, 0.0851], ["Si", 0.1119, 0.3633, 0.0434], ["Si", 0.3746, 0.1358, 0.0395], ["Si", 0.1197, 0.8698, 0.0423], ["Si", 0.3693, 0.6206, 0.0506], ["Si", 0.6172, 0.3739, 0.0401], ["Si", 0.86, 0.117, 0.0352], ["Si", 0.6206, 0.8802, 0.0383], ["Si", 0.8807, 0.6348, 0.0464], ["Si", 0.0161, 0.2228, 0.9955], ["Si", 0.224, 0.0219, 0.005], ["Si", 0.0396, 0.7045, 1.0], ["Si", 0.2471, 0.4934, 0.011], ["Si", 0.4573, 0.2941, 0.9937], ["Si", 0.7491, 0.97, 0.9839], ["Si", 0.5013, 0.7224, 0.0064], ["Si", 0.7231, 0.5399, 0.011], ["Si", 0.8644, 0.2847, 0.6871], ["Zr", 0.741, 0.9879, 0.6665], ["Si", 0.1268, 0.9493, 0.7768], ["O", 0.9912, 0.2791, 0.9474], ["Si", 0.0462, 0.9202, 0.5139], ["O", 0.3034, 0.717, 0.5571], ["O", 0.322, 0.4197, 0.857], ["O", 0.5922, 0.5477, 0.8267], ["O", 0.0908, 0.8433, 0.6053], ["O", 0.5092, 0.2444, 0.9469], ["O", 0.9157, 0.2425, 0.8666], ["O", 0.6497, 0.9633, 0.5264], ["O", 0.4564, 0.0451, 0.8297], ["Si", 0.2209, 0.9157, 0.6913], ["Si", 0.5511, 0.3179, 0.5627], ["Si", 0.3596, 0.6851, 0.9206], ["Si", 0.3364, 0.3416, 0.8145], ["O", 0.1468, 0.5027, 0.5359], ["O", 0.097, 0.7857, 0.5172], ["O", 0.2816, 0.2032, 0.8212], ["Zr", 0.996, 0.2582, 0.5894], ["O", 0.4814, 0.3386, 0.803], ["Si", 0.607, 0.4198, 0.8015], ["O", 0.1059, 0.3996, 0.8882], ["Si", 0.7131, 0.834, 0.9028], ["O", 0.6772, 0.1829, 0.8798], ["O", 0.0846, 0.962, 0.6769], ["O", 0.4978, 0.9431, 0.4632], ["Si", 0.6055, 0.2266, 0.6551], ["O", 0.4987, 0.7946, 0.6533], ["O", 0.082, 0.9336, 0.9103], ["O", 0.1305, 0.6105, 0.6325], ["O", 0.897, 0.9611, 0.9666], ["O", 0.5329, 0.4066, 0.4649], ["Si", 0.78, 0.2251, 0.8449], ["Si", 0.1507, 0.6488, 0.6796], ["Zr", 0.455, 0.9605, 0.6253], ["O", 0.9912, 0.9594, 0.4687], ["O", 0.709, 0.8082, 0.469], ["O", 0.5094, 0.764, 0.5174], ["O", 0.7397, 0.3049, 0.9453], ["O", 0.341, 0.0453, 0.5835], ["Si", 0.2148, 0.4974, 0.8811], ["O", 0.4581, 0.6449, 0.8852], ["O", 0.6046, 0.9164, 0.8806], ["O", 0.0267, 0.6948, 0.7068], ["O", 0.0704, 0.5642, 0.7733], ["O", 0.9004, 0.2146, 0.7307], ["Si", 0.9755, 0.3384, 0.9014], ["O", 0.694, 0.699, 0.8818], ["O", 0.8669, 0.7179, 0.7689], ["O", 0.3768, 0.5544, 0.5028], ["O", 0.9963, 0.7456, 0.9522], ["Si", 0.8764, 0.0986, 0.7622], ["Zr", 0.2964, 0.402, 0.5216], ["O", 0.9282, 0.9334, 0.5451], ["O", 0.3096, 0.7659, 0.4716], ["O", 0.6772, 0.0744, 0.9551], ["O", 0.7178, 0.8132, 0.6866], ["O", 0.9563, 0.6175, 0.553], ["O", 0.701, 0.8451, 0.9525], ["O", 0.2844, 0.0471, 0.888], ["O", 0.6472, 0.9105, 0.8018], ["O", 0.0975, 0.0823, 0.6055], ["Zr", 0.1231, 0.6887, 0.5712], ["O", 0.2838, 0.8024, 0.8978], ["O", 0.1318, 0.1296, 0.4394], ["O", 0.5514, 0.0907, 0.666], ["O", 0.1249, 0.1212, 0.986], ["O", 0.8475, 0.1685, 0.5754], ["Zr", 0.2695, 0.7477, 0.8232], ["Zr", 0.7209, 0.822, 0.7563], ["O", 0.2114, 0.537, 0.7076], ["O", 0.4153, 0.3688, 0.5688], ["O", 0.3019, 0.6391, 0.7762], ["Si", 0.04, 0.9587, 0.6284], ["O", 0.2712, 0.5643, 0.9228], ["O", 0.1813, 0.6143, 0.8517], ["O", 0.6311, 0.4797, 0.9049], ["O", 0.6535, 0.9582, 0.6129], ["O", 0.6503, 0.4127, 0.5399], ["O", 0.3482, 0.3991, 0.9852], ["Si", 0.229, 0.936, 0.9163], ["O", 0.9701, 0.4892, 0.4762], ["O", 0.0082, 0.0349, 0.7743], ["O", 0.2171, 0.9637, 0.8181], ["O", 0.5677, 0.3428, 0.6833], ["O", 0.4367, 0.8137, 0.8262], ["O", 0.6083, 0.6239, 0.9944], ["O", 0.6192, 0.5816, 0.6796], ["Si", 0.0073, 0.6902, 0.757], ["O", 0.2242, 0.9614, 0.7398], ["O", 0.8575, 0.866, 0.8922], ["Si", 0.6308, 0.3367, 0.495], ["O", 0.2787, 0.9527, 0.9626], ["O", 0.5977, 0.2532, 0.606], ["Si", 0.2125, 0.5312, 0.7583], ["O", 0.6252, 0.6132, 0.4359], ["Si", 0.5865, 0.727, 0.6863], ["O", 0.4221, 0.7363, 0.9617], ["Si", 0.9955, 0.5005, 0.5262], ["O", 0.2555, 0.3996, 0.7765], ["Si", 0.5908, 0.8674, 0.4935], ["Si", 0.2077, 0.0947, 0.5673], ["O", 0.7521, 0.1926, 0.668], ["Si", 0.7582, 0.4431, 0.9283], ["O", 0.1447, 0.5974, 0.9916], ["Si", 0.6457, 0.1978, 0.9311], ["O", 0.8066, 0.131, 0.8052], ["O", 0.8756, 0.449, 0.8976], ["O", 0.7221, 0.3442, 0.8206], ["O", 0.7501, 0.2931, 0.4687], ["O", 0.182, 0.242, 0.5609], ["Si", 0.5938, 0.593, 0.875], ["O", 0.89, 0.9766, 0.6313], ["O", 0.2739, 0.3026, 0.4708], ["O", 0.3276, 0.9849, 0.6667], ["O", 0.629, 0.1214, 0.433], ["O", 0.9669, 0.2926, 0.6518], ["O", 0.5655, 0.7443, 0.7365], ["Zr", 0.7803, 0.0048, 0.5651], ["Si", 0.5372, 0.9196, 0.8356], ["Si", 0.6515, 0.4537, 0.7035], ["O", 0.1528, 0.0193, 0.5284], ["O", 0.7986, 0.5245, 0.9669], ["O", 0.1344, 0.6242, 0.4406], ["Si", 0.3731, 0.701, 0.5127], ["O", 0.9469, 0.3781, 0.5492], ["O", 0.2392, 0.7699, 0.6864], ["O", 0.6305, 0.4588, 0.7531], ["O", 0.0926, 0.8016, 0.7823], ["O", 0.7945, 0.4139, 0.6954], ["Si", 0.9568, 0.8756, 0.9308], ["O", 0.7966, 0.9961, 0.7344], ["O", 0.5564, 0.2258, 0.5212], ["Si", 0.3135, 0.0699, 0.8395]]}, "definitions": "The barrier for holes is the channel's valence edge less the insulator's, and that for electrons is the insulator's conduction edge less the channel's. By our own rule, the glass's valence edge passes over one filled level for every 20 anions, which in oxides usually puts it 0.2 to 0.7 eV under the highest, and with nitrogen can put it further. Its conduction edge passes over up to as many empty levels that are spread over fewer than ten atoms.", "run_times": ["r²SCAN and HSE06 on the channel's crystal in our DFT code (8 atoms): 26 s on 16 vCPUs (Intel Xeon).", "melt, quench and vibrations of the glass with PET-MAD, 6 runs (105 atoms): 2,096 to 2,919 s each on 4 vCPUs (AMD EPYC).", "r²SCAN relaxation of the glass in our DFT code, 6 runs (105 atoms): 147 to 298 s each on 16 vCPUs (AMD EPYC, Intel Xeon).", "levels of the glass in our DFT code, once with HSE06 and twice with dielectric-dependent PBE0, 6 runs (105 atoms): 172 to 448 s each on 16 vCPUs (AMD EPYC, Intel Xeon).", "melt and quench of the insulator on the channel with PET-MAD, 10 runs (224 atoms): 577 to 1,143 s each on 16 vCPUs (AMD EPYC, Intel Xeon).", "r²SCAN relaxation of the stack in our DFT code, 10 runs (224 atoms): 92 to 252 s each on 16 vCPUs (AMD EPYC, Intel Xeon)."]}